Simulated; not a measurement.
{"formula": "Fe2VGa", "space_group": "Fm-3m", "property": "surface energy and work function", "of": {"face": "(1 0 0)", "termination": "half a plane of Fe, with VGa at 1.44 Å beneath it as cut"}, "method": {"name": "r²SCAN on a slab", "program": "dft", "known_error": "In our r²SCAN tests on four faces of Fe and Ni, work functions were 0.25 to 1.0 eV too low, and Fe's mean surface energy matched measurement; other magnets' are untested."}, "notes": ["The slab was started in the crystal's magnetic order, and no other was tried at the face.", "The surface stress is rough: in our test on one face of a metal, it went from 0.8 to 1.9 N/m with the mesh and the thickness.", "The moments are sizes, for each element's outermost atoms, however deep those lie. Each is within a sphere whose radius is about 0.4 of its atom's shortest bond, so a change in that bond at the face changes the value by that alone.", "The cut leaves half of one plane on each side, and a face that ends in a whole plane can have very different values.", "The cut breaks 23.6 Fe–Fe (2.87 to 2.91 Å), 23.6 Fe–Ga (2.51 Å), 23.6 Fe–V (2.51 Å) and 11.8 V–Ga (2.87 Å) bonds per nm², for the two new faces together.", "The slab is bare and stoichiometric. A learned potential (PET-OMat) chose its cut and starting positions, from which r²SCAN relaxed it. A reconstruction may have been missed, and no other thickness was tried.", "The remaining notes are on the crystal's structure and ground state.", "r²SCAN puts the magnetic metals Cr, Fe and Co too low in energy beside many of their compounds, so one that has been made can seem unstable, most of all where that element is among its competing phases.", "r²SCAN can give a metal moments that are too large, or that the real one lacks, and can choose the wrong order."], "caution": "The crystal's structure or ground state is in some doubt; see the notes after the results.", "structure": {"cell": {"a": 5.794}, "sites": [["Fe", "8c", 0.25, 0.25, 0.25], ["V", "4a", 0, 0, 0], ["Ga", "4b", 0.5, 0.5, 0.5]], "relaxed_in": "r²SCAN", "starting_structure": "a calculated one from the Materials Project", "slab": {"atoms": 32, "thickness_A": 11.5, "surface_cell": {"a": 4.11, "b": 8.23, "gamma": 90.0}}}, "values": {"surface_energy_J_per_m2": 2.46, "work_function_eV": 3.98, "tensile_surface_stress_averaged_over_directions_N_per_m": 2.0, "outer_atoms_move_out_from_slab_middle_A": {"Fe": 0.06}, "moment_within_spheres_of_topmost_atoms_μB": {"Fe": 2.92}, "their_moment_within_spheres_in_the_crystal_μB": {"Fe": 2.19}}, "ground_state": {"method": "r²SCAN", "program": "dft", "energy_above_hull_meV_per_atom": 18, "magnetic_order": "antiferromagnetic"}, "notes_on_the_results": {"notes": ["Another cut of this face gives 2.35 J/m², as the mean of its two sides.", "The remaining notes are on the crystal's structure and ground state.", "In its magnetic order, a distortion strains the crystal by up to 0.8%, which is averaged out in the structure that is given."]}, "run_times": {"this_property": ["The learned potential PET-OMat, first guess at the structure, which DFT may not use (8 atoms): 7 s on 4 vCPUs (AMD EPYC).", "The learned potential PET-OMat, screening and relaxations of candidate slabs, 3 runs (at most 96 atoms): from 29 s (1 face) to 2.3 min (7 faces) on 16 vCPUs, summing to 3.5 min.", "r²SCAN relaxation in a fixed cell, 5 runs (spin-polarised, cell with vacuum): from 42 s (16 atoms, 81 k-points, 5 steps) to 3.3 min (32 atoms, 54 k-points, 6 steps) on 16 vCPUs (AMD EPYC), summing to 10 min.", "r²SCAN single point, 9 runs (spin-polarised): from 23 s (8 atoms, 2,240 k-points) to 3.6 min (32 atoms, 112 k-points, cell with vacuum) on 16 vCPUs, summing to 12 min.", "Together these used 6.8 vCPU-hours.", "These runs were for 5 cuts of its faces together."]}}